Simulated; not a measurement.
{"formula": "La2Cd2AsPO2", "space_group": "P4mm", "property": "relaxed structure and formation energy", "method": {"name": "r²SCAN", "program": "dft", "known_error": "On compounds other than oxides and halides in our tests, it missed measured formation enthalpies by 0.06 eV per atom and volumes by 1.6% on average. Its competing phases and elements may have used any of our builds. Put on one zero, their energies agreed within 0.13 meV per atom in nine of ten, but about one magnetic run in fifty ended in another state."}, "notes": ["A learned potential took the relaxation's first steps, and DFT finished it. No distortion of lower symmetry was looked for, except any that an order of spins or orbitals brings, so the crystal may be unstable against one.", "The hull is built from a list of measured and predicted phases of these elements, in the same method. Most of those were relaxed by a learned potential and then loosely by DFT, which in a few left the potential's cell as it was.", "A label such as La1 counts that element's sites, in the structure's order.", "Our list of phases has no other structure of this formula, so none was compared.", "The gap in r²SCAN is typically 20 to 30% too narrow, by our tests."], "values": {"formation_energy_eV_per_atom": -2.001, "energy_above_hull_meV_per_atom": 5, "cohesive_energy_eV_per_atom": 4.74, "band_gap_eV": 1.65, "gap_is_direct": true, "least_direct_gap_eV": 1.65, "density_g_per_cm3": 6.53, "volume_Å3_per_atom": 20.37, "magnetic_order": "none", "dimensions_of_bonding": 3, "is_polar": true, "nearest_neighbours_Å": {"La–O": 2.4, "Cd–P": 2.69, "Cd–As": 2.75}, "neighbours": {"La1": "4 O at 2.40 Å and 4 P at 3.42 Å", "La2": "4 O at 2.40 Å and 4 As at 3.44 Å", "Cd": "2 P at 2.69 Å, 2 As at 2.75 Å and 4 Cd at 2.97 Å [CdP₂As₂ tetrahedron, angles 99 to 114°]", "As": "4 Cd at 2.75 Å and 4 La at 3.44 Å", "P": "4 Cd at 2.69 Å and 4 La at 3.42 Å", "O": "4 La at 2.40 Å"}, "shortest_distances_of_other_pairs_Å": {"La–La": 3.78, "La–Cd": 3.98}, "lowest_mixture_of_other_formulas": [{"formula": "LaCdAsO", "space_group": "P4/nmm", "share_of_atoms": 0.5, "formation_energy_eV_per_atom": -2.017, "structure_is_from": "Alexandria"}, {"formula": "LaCdPO", "space_group": "R-3m", "share_of_atoms": 0.5, "formation_energy_eV_per_atom": -1.994, "structure_is_from": "Alexandria"}], "energy_above_that_mixture_meV_per_atom": 5}, "structure": {"cell": {"a": 4.204, "c": 9.221}, "sites": [["La", "1a", 0, 0, 0], ["La", "1b", 0.5, 0.5, 0.253], ["Cd", "2c", 0.5, 0, 0.6338], ["As", "1a", 0, 0, 0.4408], ["P", "1b", 0.5, 0.5, 0.8156], ["O", "2c", 0.5, 0, 0.1267]], "relaxed_in": "r²SCAN", "before_relaxation": {"source": "a calculated one from the Open Quantum Materials Database", "space_group": "P4mm", "cell": {"a": 4.201, "c": 9.102}, "sites": [["La", "1a", 0, 0, 0], ["La", "1b", 0.5, 0.5, 0.255], ["Cd", "2c", 0.5, 0, 0.634], ["As", "1a", 0, 0, 0.4353], ["P", "1b", 0.5, 0.5, 0.8196], ["O", "2c", 0.5, 0, 0.1272]]}}, "notes_on_the_results": {"notes": ["Through its 4 P and 4 O, La1 shares faces with 4 La, edges with 4 La and 4 Cd, and corners with 4 La and 8 Cd. Through its 4 As and 4 O, La2 shares faces with 4 La, edges with 4 La and 4 Cd, and corners with 4 La and 8 Cd. Through its 2 As and 2 P, Cd shares edges with 4 La and 4 Cd, and corners with 8 La and 4 Cd (Cd–As/P–Cd 99 to 103°).", "The formation energy is relative to double hcp La, hcp Cd, black As (not its usual form), black P (measured enthalpies usually start from red P or else from white P, which lies higher) and O₂ molecules.", "No moments survive from a start with parallel spins.", "The band gap is direct, at Γ."]}, "run_times": {"relaxation_and_ground_state": ["The learned potential PET-MAD, first guess at the structure, which DFT may not use (8 atoms): 10 s on 4 vCPUs (AMD EPYC).", "r²SCAN single point, 2 runs (8 atoms): 11 s (256 k-points) and 14 s (64 k-points, spin-polarised) on 4 vCPUs.", "r²SCAN relaxation (8 atoms, 64 k-points, 5 steps): 12 s on 4 vCPUs (AMD EPYC).", "r²SCAN single point with band energies, 2 runs (8 atoms, 64 k-points): 6 s (bands at 3 k-points) and 21 s (bands at 58 k-points) on 4 vCPUs (Intel Xeon).", "Together these used 4.9 vCPU-minutes."]}}